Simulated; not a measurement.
{"formula": "VFeSb", "space_group": "F-43m", "property": "magnetic ground state among collinear orders", "method": {"name": "r²SCAN", "program": "dft", "known_error": "On metals of V to Ni other than oxides and halides in our tests, it told rightly whether a magnet has a net moment or is an antiferromagnet in 82 of 96, made strong magnets' net moments 14% too large on average, and gave moments to 13 of 22 that have no magnetic order."}, "notes": ["The moments are spins alone, and a site's is that within a sphere whose radius is about 0.4 of its atom's shortest bond.", "The values with spin–orbit coupling rest on a further run, with no atom moved and the spins started along c. All the others leave it out.", "The polarisation is averaged over about 0.1 eV.", "r²SCAN puts the magnetic metals Cr, Fe and Co too low in energy beside many of their compounds, so one that has been made can seem unstable, most of all where that element is among its competing phases.", "r²SCAN can give a metal moments that are too large, or that the real one lacks, and can choose the wrong order.", "r²SCAN's large moments on V made several metals' volumes over 5% too large in our tests."], "caution": "Some of these results are doubtful; see the notes after them.", "structure": {"cell": {"a": 5.856}, "sites": [["V", "4a", 0, 0, 0], ["Fe", "4c", 0.25, 0.25, 0.25], ["Sb", "4b", 0.5, 0.5, 0.5]], "relaxed_in": "r²SCAN", "starting_structure": "a calculated one from the Materials Project"}, "values": {"magnetic_order": "ferrimagnetic", "kind_of_order_is_decided_in_this_method": true, "net_moment_μB_per_formula_unit": 0.0, "site_moments_μB": {"V": 1.55, "Fe": -1.81}, "spin_polarisation_at_fermi_level_percent": 97, "whole_band_gap_of_the_insulating_spin_eV": 0.58, "with_spin_orbit": {"sizes_of_spin_moments_μB": {"V": 1.55, "Fe": 1.81}}, "without_it_on_the_same_k_points": {"sizes_of_spin_moments_μB": {"V": 1.55, "Fe": 1.81}}, "list_of_orders": [{"order": "the ground state's order (spins opposed in all of the Fe–V pairs at 2.54 Å)", "energy_meV_per_magnetic_atom": 0}, {"order": "spins opposed in 3/4 of the Fe–V pairs at 2.54 Å (0.8 μB on V and 1.1 μB on Fe)", "energy_meV_per_magnetic_atom": 54}, {"order": "no moments", "energy_meV_per_magnetic_atom": 63}]}, "ground_state": {"method": "r²SCAN", "program": "dft", "energy_above_hull_meV_per_atom": 66}, "notes_on_the_results": {"notes": ["By their coarse meshes of k-points, the list's energies can be several meV off.", "Learned potentials relaxed some other structures of this formula and put them higher, and DFT didn't calculate them, so one may still be lower.", "Spins are opposed in all of the Fe–V pairs at 2.54 Å.", "This is the lowest state found from 13 collinear starts. The list's distances and energies, per V or Fe atom, are from rougher runs with fewer k-points, on the structure relaxed from parallel spins. Some spins of a parallel start turned over by themselves, so there is no relaxed parallel state to compare with.", "It is a half-metal, with its gap in the spin of the negative moments."]}}